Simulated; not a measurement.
{"formula": "Y5Sn3", "space_group": "I4/mcm", "property": "Mössbauer parameters", "of": {"nucleus": "119Sn"}, "method": {"name": "r²SCAN", "program": "dft", "known_error": "In our tests its isomer shifts missed 27 measured ones by 0.12 mm/s on average, and its splittings were typically a quarter off, and too large for tin(II)."}, "notes": ["The parameters are for atoms at rest. Velocities are for the γ ray of 23.87 keV. The splitting has the sign of eQVzz, for the excited level's tabulated quadrupole moment Q of −132 mb (Stone, IAEA, INDC(NDS)-0833, 2021). A site's number counts its element's sites in the structure's order.", "The hyperfine field rests on the calculated magnetic order, leaves out its orbital and dipolar parts, and isn't given as a value. At Sb in Pd₂MnSb it was 15% too large (Phys. Rev. C 13, OSTI 7362589).", "The isomer shift is against CaSnO₃ or SnO₂, from the density at the nucleus by a straight line that is fitted to the measured shifts of 27 sites. How well it ranks similar crystals hasn't been tested.", "Spin–orbit coupling is left out, which can move the gradients at and beside Sn. In our tests it moved some heavy elements' by next to nothing, and Bi's in Bi₂Se₃ by over half.", "The gradients are those of the magnetic state, whose order, uneven filling of the orbitals or slight distortion can give a site a gradient or an asymmetry that the structure's symmetry forbids.", "Where the asymmetry is near 1, the signs and Vzz's axis say little.", "The remaining notes are on the crystal's structure and ground state.", "r²SCAN can give a metal moments that are too large, or that the real one lacks, and can choose the wrong order."], "values": {"sites": {"Sn1": {"isomer_shift_mm_per_s": 1.8, "quadrupole_splitting_mm_per_s": -1.64, "Vzz_1e21_V_per_m2": 19.8, "asymmetry": 0, "Vzz_axis": "along c (towards a neighbouring Sn)", "contact_hyperfine_field_T": null}, "Sn2": {"isomer_shift_mm_per_s": 1.73, "quadrupole_splitting_mm_per_s": 1.05, "Vzz_1e21_V_per_m2": -11.2, "asymmetry": 0.91, "Vzz_axis": "at right angles to c", "contact_hyperfine_field_T": null}}, "mean_isomer_shift_mm_per_s": 1.75}, "structure": {"cell": {"a": 12.03, "c": 6.253}, "sites": [["Y", "4b", 0, 0.5, 0.25], ["Y", "16k", 0.0803, 0.2169, 0], ["Sn", "4a", 0, 0, 0.25], ["Sn", "8h", 0.1609, 0.6609, 0]], "relaxed_in": "r²SCAN", "starting_structure": "a guess, made by putting other elements into another crystal's structure, and relaxing or resizing it with learned potentials"}, "ground_state": {"method": "r²SCAN", "program": "dft", "energy_above_hull_meV_per_atom": 48, "magnetic_order": "ferromagnetic"}, "notes_on_the_results": {"notes": ["At Sn1 the calculation gives a contact hyperfine field of −19.4 T, counted as positive along the crystal's net spin moment.", "At Sn2 the calculation gives a contact hyperfine field of −10.1 T, counted as positive along the crystal's net spin moment.", "By Löwdin's projections, Sn1's valence shell holds 1.33 s and 3.19 p electrons, of which the p orbital along the axis of Vzz holds 0.85 electrons, and the two across it 1.17 each on average; Sn2's valence shell holds 1.36 s and 3.35 p electrons, of which the p orbital along the axis of Vzz holds 1.16 electrons, and the two across it 1.10 each on average. These counts move charge from anions to cations, so they compare only between sites with like neighbours, and to about 0.03 electron. In our tests such counts followed large changes of a gradient, but not always those of about 10%. In a few test crystals an s electron was worth about +3.6 mm/s of shift, and a p electron −0.4.", "The remaining notes are on the crystal's structure and ground state.", "The crystal lies 48 meV per atom above another structure of this formula, a measured one (COD 1527516) in space group P6_3/mcm."]}, "run_times": {"this_property": ["r²SCAN single point with electric field gradients, 2 runs (16 atoms, spin-polarised): 46 s (192 k-points) and 1.8 min (500 k-points) on 16 vCPUs (Intel Xeon).", "r²SCAN single point (16 atoms, 192 k-points, spin-polarised): 2.1 min on 16 vCPUs (Intel Xeon).", "Together these used 75 vCPU-minutes."]}}